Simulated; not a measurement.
{"formula": "MgFeAlO4", "space_group": "Imma", "property": "orbital make-up of the electronic states", "method": {"name": "r²SCAN+U (U = 2.5 eV on Fe), with Löwdin's projections of the states", "program": "our DFT code", "known_error": "In our tests on eleven compounds of Cr to Ni, VASP's U, which acts on other orbitals than our DFT code's, gave the d states 1 to 9 points more of the valence edge, in one made the lowest empty state another band's, and moved the d states' centre up by up to 0.4 eV and the anion's p down by up to 0.6 in the five where those were compared, while another choice of orbitals often changes a share by 10 to 60% of itself."}, "notes": ["Our DFT code projects the states on free atoms' orbitals, made orthogonal by Löwdin's method, and our own script averages over energy, so counts and shares are approximate.", "A shell's centre is the mean energy of the middle 80% of its filled states, over all its element's atoms, and its marks are the means around their 10% and 90% points. Its count includes its share of the bonds, so a formally empty shell has one too.", "What a shell has below the lowest energy that is counted, as in the 2s bands of N, O and F, is left out, so its count can be short.", "Energies are from the valence-band top, and states are counted down to −12 eV. A shell may have gaps between its marks, so its centre is a mean and needn't be a level. Weight in a distant band can pull a mark far out, and the centre too.", "The U lowers the filled states of the shell that it acts on and raises the empty ones, so these figures depend on its size.", "The shares of the highest filled and the lowest empty state are means over any states that are degenerate with them. Those within 0.3 eV can differ, since a flatter band nearby can outweigh that state.", "The rest of the states lies in shells that aren't named, such as most elements' outer s, or in no orbital, as between the atoms. Most metals' empty p shells aren't projected on, so their neighbours' counts and shares take in part of that weight.", "The remaining notes are on the crystal's structure and ground state.", "In our tests on oxides, the gap in r²SCAN with a U missed measured ones by 0.5 eV on average, and was about as often too wide as too narrow.", "r²SCAN+U can choose the wrong magnetic order, or give one to a crystal that really has none."], "values": {"filled_shells": {"Fe 3d": {"electrons_per_atom": 5.7, "centre_eV": -5.25, "lower_mark_eV": -6.6, "upper_mark_eV": -1.4}, "Al 3p": {"electrons_per_atom": 0.7, "centre_eV": -3.77, "lower_mark_eV": -5.9, "upper_mark_eV": -2.0}, "O 2p": {"electrons_per_atom": 5.3, "centre_eV": -2.42, "lower_mark_eV": -5.1, "upper_mark_eV": -0.7}}, "shares_within_0.3_eV_of_the_valence_band_top_percent": {"O 2p": 87, "Fe 3d": 11, "the rest": 2}, "shares_within_0.3_eV_of_the_conduction_band_bottom_percent": {"Fe 3d": 85, "O 2p": 12, "the rest": 3}, "shares_of_the_highest_filled_state_percent": {"O 2p": 85, "Fe 3d": 13, "the rest": 2}, "shares_of_the_lowest_empty_state_percent": {"Fe 3d": 89, "O 2p": 8, "the rest": 2}}, "structure": {"cell": {"a": 5.781, "b": 5.815, "c": 8.246}, "sites": [["Mg", "4a", 0, 0, 0], ["Fe", "4e", 0, 0.25, 0.618], ["Al", "4c", 0.25, 0.25, 0.25], ["O", "8h", 0, 0.0257, 0.2488], ["O", "8i", 0.2423, 0.25, 0.0203]], "relaxed_in": "r²SCAN+U (U = 2.5 eV on Fe)", "starting_structure": "a calculated one from the Alexandria database"}, "ground_state": {"method": "r²SCAN+U", "program": "our DFT code", "energy_above_hull_meV_per_atom": 31, "magnetic_order": "antiferromagnetic"}, "run_times": {"this_property": ["Our DFT code, r²SCAN+U single point with density of states (28 atoms, 75 k-points, 700-point k-mesh for the density of states, spin-polarised): 58 s on 16 vCPUs (AMD EPYC)."]}}